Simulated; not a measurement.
{"formula": "TaO(PO4)", "space_group": "Cc", "property": "dielectric response", "method": {"name": "r²SCAN perturbation theory, at 0 K", "program": "dft", "known_error": "In our tests against measurements, in r²SCAN, electronic permittivities under 5, in transition metals' compounds, were typically 10% off (4 crystals), and static ones over 40 were from 6 to 130% too high, the largest worst (8, mostly measured at room temperature)."}, "notes": ["The indices and the reflectance, at normal incidence, hold well below the gap and above the vibrations, and the polarisability is by Clausius and Mossotti's relation. A single permittivity is a mean over directions, and the single index and the reflectance follow from the mean electronic permittivity. The principal indices are listed lowest first, and the birefringence is their spread.", "Tensors have x along a and y in the plane of a and b, and a Born tensor is that of the atom at its site's listed position, with a row for each direction of the field. An element's sites are numbered in the structure's order.", "The listed frequencies are harmonic, at Γ and transverse, with each degenerate set given once. Stability away from Γ wasn't calculated.", "The static permittivity is for a cell that keeps its shape, so it leaves out any part from a piezoelectric strain.", "The values leave out spin–orbit coupling.", "The remaining notes are on the crystal's structure and ground state.", "In a wide-gap oxide of Ti, V, Nb, Ta, Mo or W, the gap in r²SCAN is typically 0 to 15% below the measured edge of absorption, by our tests."], "caution": "The crystal's structure or ground state is in some doubt; see the notes after the results.", "values": {"static_permittivity": 54.5, "electronic_permittivity": 3.68, "ionic_permittivity": 50.8, "refractive_index": 1.92, "principal_refractive_indices": [1.804, 1.855, 2.085], "birefringence": 0.282, "reflectance_below_the_gap": 0.099, "electronic_polarisability_Å3_per_formula_unit": 10.0, "static_permittivity_tensor": [[44.5, 0, 54.1], [0, 9.77, 0], [54.1, 0, 109]], "electronic_permittivity_tensor": [[3.65, 0, 0.38], [0, 3.25, 0], [0.38, 0, 4.14]], "born_charges_e": [{"site": "Ta", "mean": 7.24, "tensor": [[7.23, 0.13, 1.47], [1.61, 5.46, -0.15], [1.42, 0.17, 9.02]]}, {"site": "P", "mean": 4.66, "tensor": [[4.94, 0.01, -0.71], [0.02, 4.75, 0], [-0.61, 0, 4.29]]}, {"site": "O1", "mean": -2.14, "tensor": [[-1.43, 0.67, -0.39], [0.61, -3.06, 0.93], [-0.4, 1.16, -1.93]]}, {"site": "O2", "mean": -2.29, "tensor": [[-3.35, -0.71, 1.33], [-1.08, -1.57, 0.58], [1.29, 0.38, -1.95]]}, {"site": "O3", "mean": -3.01, "tensor": [[-2.5, 0.01, -2.54], [0, -1.0, 0.01], [-2.52, 0.02, -5.54]]}, {"site": "O4", "mean": -2.29, "tensor": [[-3.43, 0.66, 1.27], [1.07, -1.55, -0.55], [1.26, -0.36, -1.88]]}, {"site": "O5", "mean": -2.16, "tensor": [[-1.45, -0.71, -0.43], [-0.66, -3.03, -1.0], [-0.44, -1.22, -2.0]]}], "infrared_active_frequencies_cm-1": [50, 90, 136, 144, 148, 168, 187, 198, 220, 235, 246, 269, 303, 308, 344, 361, 366, 388, 394, 406, 419, 467, 476, 503, 554, 563, 609, 611, 618, 641, 840, 971, 996, 1016, 1017, 1040, 1065, 1102, 1171], "permittivity_that_each_adds": [35.9, 0.0, 0.55, 6.36, 0.01, 0.02, 0.07, 0.29, 0.33, 2.3, 0.0, 0.5, 0.0, 0.45, 0.64, 0.1, 0.0, 0.12, 0.01, 0.0, 0.08, 0.18, 0.85, 1.01, 0.01, 0.0, 0.0, 0.0, 0.0, 0.0, 0.0, 0.22, 0.36, 0.0, 0.0, 0.42, 0.01, 0.0, 0.0], "other_optical_frequencies_cm-1": [], "highest_polar_longitudinal_frequency_cm-1": 1241}, "structure": {"cell": {"a": 7.442, "b": 7.404, "c": 7.486, "beta": 120.39}, "sites": [["Ta", "4a", 0, 0.247, 0], ["P", "4a", 0.2432, 0.3734, 0.7435], ["O", "4a", 0.0731, 0.4941, 0.5761], ["O", "4a", 0.149, 0.2538, 0.8406], ["O", "4a", 0.2447, 0.1791, 0.2448], ["O", "4a", 0.337, 0.2547, 0.6453], ["O", "4a", 0.4144, 0.4925, 0.9125]], "relaxed_in": "r²SCAN", "starting_structure": "a calculated one from the Open Quantum Materials Database"}, "ground_state": {"method": "r²SCAN", "program": "dft", "energy_above_hull_meV_per_atom": 20, "magnetic_order": "none"}, "notes_on_the_results": {"notes": ["Of the 50.8 that the ions add to the mean permittivity, 35.9 comes from the vibration at 50 cm⁻¹ (kinetic energy 64% Ta, 24% O and 12% P) and 6.36 from that at 144 cm⁻¹ (54% Ta and 42% O). The polar vibrations' mean frequency, weighted by what each adds and taken over inverse squares, is 59 cm⁻¹.", "The lowest optical vibration's kinetic energy is 64% Ta, 24% O and 12% P, and the highest one's 72% O and 28% P.", "The remaining notes are on the crystal's structure and ground state.", "The crystal lies 20 meV per atom above another structure of this formula, one from the Materials Project in space group Pnma."]}, "run_times": {"this_property": ["r²SCAN DFPT Γ-point phonons, permittivity and Born charges with their ground state (14 atoms, 54 k-points, further k-points of its own for the field's response): 40 s on 16 vCPUs (Intel Xeon)."]}}